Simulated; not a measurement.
{"formula": "Sr8Ru3N8", "space_group": "C2/m", "property": "magnetic moments under pressure", "method": {"name": "r²SCAN, from cells of slightly less and more volume with the shape and atoms relaxed, at 0 K", "program": "dft", "known_error": "In our tests of r²SCAN on three strongly magnetic metals, the net moment's fall with pressure was within 12% of the measured one in two of them, but three times too small in YFe₂, and in 29 crystals whose d ln m/d ln V was 1 or more, another meta-GGA found no magnetic order in half, and typically differed by a factor of two in the rest."}, "notes": ["The remaining notes are on the crystal's structure and ground state.", "r²SCAN can give a metal moments that are too large, or that the real one lacks, and can choose the wrong order."], "caution": "The crystal's structure or ground state is in some doubt; see the notes after the results.", "structure": {"cell": {"a": 18.983, "b": 5.312, "c": 7.593, "beta": 105.96}, "sites": [["Sr", "4i", 0.1007, 0, 0.4587], ["Sr", "4i", 0.1669, 0, 0.9699], ["Sr", "4i", 0.3012, 0, 0.6981], ["Sr", "4i", 0.475, 0, 0.2446], ["Ru", "2a", 0, 0, 0], ["Ru", "4i", 0.3135, 0, 0.293], ["N", "4i", 0.0256, 0, 0.7869], ["N", "4i", 0.2216, 0, 0.3337], ["N", "4i", 0.3257, 0, 0.0615], ["N", "4i", 0.4, 0, 0.4977]], "relaxed_in": "r²SCAN", "starting_structure": "a calculated one from the Alexandria database"}, "values": {"log_moment_slope_with_log_volume": -0.01, "hydrostatic_bulk_modulus_GPa": 66.9}, "ground_state": {"method": "r²SCAN", "program": "dft", "energy_above_hull_meV_per_atom": 10, "magnetic_order": "antiferromagnetic", "kind_of_order_is_decided_in_this_method": false}, "notes_on_the_results": {"notes": ["With 2% less and more volume (steps of 0.02 in ln V), and the shape and atoms relaxed, in the same magnetic order, the pressure changes by +1.40 and −1.27 GPa, which is a bulk modulus of 66.9 GPa. Each 1% of volume changes a by 0.41%, b by 0.24% and c by 0.41%, and the angles too.", "The integral of the spin density's size, which is 0.15 μB per atom, changes by +0.16% when squeezed and by +0.11% when stretched, so d ln m/d ln V is −0.01.", "The remaining notes are on the crystal's structure and ground state.", "The magnetic order is undecided, since the lowest states are too close to rank with confidence.", "The ground state leaves out spin–orbit coupling, which is strong on Ru, and can change or remove the moments, and with them the order and any gap."]}, "run_times": {"this_property": ["r²SCAN relaxation in a fixed cell, 9 runs (38 atoms, 140 k-points, spin-polarised): from 7.3 min (5 steps) to 22 min (9 steps) on 16 vCPUs, summing to 2.0 h."]}}